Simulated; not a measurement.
{"formula": "Ca3Rh2Ga4", "space_group": "C2/m", "property": "optical response and colour of a metal", "method": {"name": "r²SCAN", "program": "dft", "known_error": "In our tests on 21 metals, its reflectance near 633 nm missed the measured one by 4 percentage points in the median, but by 19 to 28 in copper, TiN and AuAl₂, and in an earlier test by 38 in VN."}, "notes": ["The spectrum is that of independent particles, without local fields or spin–orbit coupling. The free electrons' damping isn't calculated, but taken as 0.1 eV. The transitions between bands are smeared by 0.1 eV, and their lifetimes, which would smooth peaks and dips, are left out.", "A reflectance is a flat surface's at normal incidence, and the colour is that of its mirror reflection in daylight. They and ε are means over polarisations. The film is free-standing and has that mean ε, and the sunlight is AM1.5G. The sphere is far smaller than the wavelength, and a value for a range is a mean over photon energy.", "The lowest plasmon is taken as the first energy at which ε₁ rises through zero with an ε₂ under 2, or under 5 if that zero is sharp. The strongest peak of energy loss can lie far higher. Over 8 eV ε₁ often grazes zero, so the plasmon can be many eV wide, and another zero could have counted. Its energy hasn't been tested against measurement."], "values": {"unscreened_plasma_energy_of_free_electrons_eV": 3.14, "least_unscreened_plasma_energy_over_polarisations_eV": 2.3, "polarisation_of_plasmon_and_onset": "in the direction in which the crystal conducts best", "lowest_plasmon_eV": 12.4, "interband_onset_eV": null, "reflectance_percent": {"450 nm": 51, "550 nm": 58, "633 nm": 58, "650 nm": 58}, "permittivity_at_633_nm": {"ε1": -5.0, "ε2": 18}, "interband_ε2": {"0.5 eV": 60, "0.75 eV": 44, "1 eV": 32, "1.25 eV": 26, "1.5 eV": 22, "2 eV": 17, "3 eV": 8.3, "5 eV": 4.8}, "plasmonic_quality_−ε1/ε2_at_633_nm": 0.28, "colour_CIELAB": {"L*": 80, "a*": -1, "b*": 6, "C*": 6}, "sunlight_absorbed_by_an_opaque_piece_percent": 41, "daylight_through_a_10_nm_film_percent": 29, "width_of_hyperbolic_range_eV": 0.0, "absorption_of_a_small_sphere_in_water_um2_per_um3": {"400 to 700 nm": 22, "700 to 1350 nm": 5.7}, "mean_interband_ε2_from_800_to_2500_nm": 35}, "structure": {"cell": {"a": 10.732, "b": 4.358, "c": 8.336, "beta": 103.97}, "sites": [["Ca", "2a", 0, 0, 0], ["Ca", "4i", 0.3833, 0, 0.3055], ["Rh", "4i", 0.3084, 0, 0.6395], ["Ga", "4i", 0.1065, 0, 0.4127], ["Ga", "4i", 0.2762, 0, 0.9237]], "relaxed_in": "r²SCAN", "starting_structure": "a calculated one from the Alexandria database"}, "ground_state": {"method": "r²SCAN", "program": "dft", "energy_above_hull_meV_per_atom": 48, "magnetic_order": "none"}, "notes_on_the_results": {"notes": ["The free electrons' plasma energy is 3.14 eV (3.8 at 15° from c, 3.2 along b and 2.3 at 29° from a). The plasmon is given for light polarised in the direction in which the crystal conducts best. That polarisation's ε₁ first rises through zero at 6.02 eV, but with an ε₂ of 4.1 that is too damped to count as a plasmon. With such a loss a zero counts only if its width is under a fifth of its energy, and this one's width is more than that energy. The lowest zero that is sharp, or has little loss, is the plasmon at 12.40 eV.", "For light polarised in the direction in which the crystal conducts best, the ε₂ of the transitions between bands is already over 1 at 0.3 eV, the lowest energy that is looked at, so no onset is given. A clear window, in which it stays under 1 just above the plasmon, is looked for only where the plasmon lies under 5 eV.", "At 633 nm, by axis, ε is −8.9 + 17i at 27° from c, −8.6 + 21i along b and 2.5 + 17i at 41° from a. Depending on the polarisation, the reflectance runs from 49 to 63%, a contrast of 14 points.", "The absorption of a small sphere of it in water has no strong, clear peak between 0.5 and 5 eV, but rises to 79 μm² per μm³ by 5 eV. The sphere's plasmon needs ε₁ near −3.5 and a small ε₂.", "From 2.91 eV to 6.28 eV, ε₁ is negative for one polarisation and positive for another, and that is the widest of several such stretches. But to count as hyperbolic it has to be larger in size than ε₂ in both, and no such range is 0.05 eV wide. Within that stretch it comes nearest at 3.36 eV, where ε is −3.4 + 5.6i at 5° from c and 1.2 + 7.3i nearly perpendicular to the bc plane."]}, "run_times": {"this_property": ["r²SCAN single point with independent-particle optics (9 atoms, 384 k-points, 139 bands, k·p interpolation between the k-points): 59 s on 16 vCPUs (AMD EPYC)."]}}